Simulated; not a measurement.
{"formula": "Y2CoGe", "space_group": "Amm2", "property": "Bader charges", "method": {"name": "r²SCAN, with Bader's analysis of the density", "program": "our DFT code", "known_error": "In our tests on over 100 crystals, our DFT code's and VASP's mean charges of an element differed by 0.01 e in the median, and by about 0.3 e at most, in perchlorates, where our DFT code's match a calculation with all the electrons."}, "notes": ["Sites are numbered by element in the order of the structure's list, and are given only where an element's atoms differ by 0.05 e or more.", "A Bader charge is not an oxidation state: in a salt it's usually smaller, and in an alloy it also counts how the atoms share the space.", "Our own script averages the atoms' charges, and gives any maximum of the density on a bond between two like atoms of a non-metal or metalloid to those atoms.", "Electrons between the atoms, as in an electride, count as an atom's unless the density has a maximum there.", "The remaining notes are on the crystal's structure and ground state.", "r²SCAN puts the magnetic metals Cr, Fe and Co too low in energy beside many of their compounds, so one that has been made can seem unstable, most of all where that element is among its competing phases.", "r²SCAN can give a metal moments that are too large, or that the real one lacks, and can choose the wrong order."], "structure": {"cell": {"a": 4.081, "b": 3.995, "c": 10.845}, "sites": [["Y", "2a", 0, 0, 0], ["Y", "2b", 0.5, 0, 0.2786], ["Co", "2a", 0, 0, 0.7125], ["Ge", "2b", 0.5, 0, 0.5683]], "relaxed_in": "r²SCAN", "starting_structure": "a calculated one from the Open Quantum Materials Database"}, "values": {"mean_charges_e": {"Y": 1.55, "Co": -1.33, "Ge": -1.76}, "charges_of_unlike_sites_e": {"Y1": 1.58, "Y2": 1.52}, "mean_basin_volumes_Å3": {"Y": 17.2, "Co": 25.4, "Ge": 28.6}}, "ground_state": {"method": "r²SCAN", "program": "our DFT code", "energy_above_hull_meV_per_atom": 116, "magnetic_order": "ferromagnetic"}, "run_times": {"this_property": ["Our DFT code, r²SCAN single point with Bader charges (4 atoms, 2,376 k-points, spin-polarised): 61 s on 16 vCPUs (AMD EPYC)."]}}